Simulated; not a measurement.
{"series": "Films of N-terminated TiN(111) between Cu(111) and Ru(0001)", "what_changes": "the film's thickness", "about": "These values are gathered from the members' own records, and the series may have further members that aren't given here. A pair of members is compared in the methods that have both. The methods disagree on it if two put it in opposite orders, each by more than any stated margin, and it's otherwise too close to tell if one is within that margin. Signs are counted likewise. A percentage is null where the mean size is within the margin. Agreement between methods doesn't show that they're right.", "quantities": [{"quantity": "the specific resistance at 300 K, in fΩ m²", "methods_and_checks": ["Landauer transmission at zero bias between perfect leads, by plane-wave DFT, with every method on one structure. The value is 1/G − (1/G₁ + 1/G₂)/2, where G₁ and G₂ are the ballistic conductances of the two leads alone. This method missed its lab check. On sharp joins of 27 pairs of elemental metals, the main method differed from the resistances measured in cold, mostly sputtered multilayers by a factor of 1.8 on average, with 16 too high, and several off by over threefold. A magnet counted by a quarter of the sum of its two spins' resistances. Without the 4 pairs that mix most in those samples the mean factor was 1.6. Where two pairs' measurements differ by over 75%, it ordered them rightly 83% of the time. Through a layer of h-BN it was many orders of magnitude under the one measurement, whose transferred sheet may not have been in clean contact. We found no usable measurement for a conducting liner, a residue or a compound's join."], "members": [{"member": "3 atomic planes of N-terminated TiN(111)", "note": "13:9:12 cells of Cu:TiN:Ru, with their closest rows of metal atoms 14° and 30° apart and strains of up to 2.5%. Other forms, in r²SCAN: 5.27 (0.01 J/m² higher).", "r²SCAN": 5.24, "PBEsol": 4.23, "LAK": 5.97}, {"member": "7 atomic planes of N-terminated TiN(111)", "note": "13:9:12 cells of Cu:TiN:Ru, with their closest rows of metal atoms 14° and 30° apart and strains of up to 2.5%.", "r²SCAN": 3.05, "PBEsol": 2.75, "LAK": 3.23}], "agreement": {"margin": 0.02, "all methods": {"on_each_member's_sign": {"agree": 2, "disagree": 0}, "on_each_pair's_order": {"agree": 1, "disagree": 0}}, "PBEsol against r²SCAN": {"on_each_member's_sign": {"agree": 2, "disagree": 0}, "on_each_pair's_order": {"agree": 1, "disagree": 0}, "mean_difference": -0.655, "mean_absolute_difference_as_percent_of_the_mean_size": 15.8, "mean_absolute_difference_in_changes_between_members_as_percent_of_their_mean_size": 32.4}, "LAK against r²SCAN": {"on_each_member's_sign": {"agree": 2, "disagree": 0}, "on_each_pair's_order": {"agree": 1, "disagree": 0}, "mean_difference": 0.455, "mean_absolute_difference_as_percent_of_the_mean_size": 11.0, "mean_absolute_difference_in_changes_between_members_as_percent_of_their_mean_size": 25.1}}}, {"quantity": "the work of adhesion (the least, where several interfaces were parted), in J/m²", "methods_and_checks": ["Plane-wave DFT, at 0 K, with the other methods as single points. Works of adhesion missed our lab check, on 12 similar pairs, nearly all with Cu. Clean cells at 0 K differed from the measurements, most of which were made hot, by 99% of their size on average (10 too high)."], "members": [{"member": "3 atomic planes of N-terminated TiN(111)", "note": "13:9:12 cells of Cu:TiN:Ru, with their closest rows of metal atoms 14° and 30° apart and strains of up to 2.5%.", "r²SCAN": 2.26, "PBEsol": 2.4, "RPBE": 1.23}, {"member": "7 atomic planes of N-terminated TiN(111)", "note": "13:9:12 cells of Cu:TiN:Ru, with their closest rows of metal atoms 14° and 30° apart and strains of up to 2.5%.", "r²SCAN": 1.84, "PBEsol": 2.18, "RPBE": 0.96}], "agreement": {"margin": 0.05, "all methods": {"on_each_member's_sign": {"agree": 2, "disagree": 0}, "on_each_pair's_order": {"agree": 1, "disagree": 0}}, "PBEsol against r²SCAN": {"on_each_member's_sign": {"agree": 2, "disagree": 0}, "on_each_pair's_order": {"agree": 1, "disagree": 0}, "mean_difference": 0.24, "mean_absolute_difference_as_percent_of_the_mean_size": 11.7, "mean_absolute_difference_in_changes_between_members_as_percent_of_their_mean_size": 47.6}, "RPBE against r²SCAN": {"on_each_member's_sign": {"agree": 2, "disagree": 0}, "on_each_pair's_order": {"agree": 1, "disagree": 0}, "mean_difference": -0.955, "mean_absolute_difference_as_percent_of_the_mean_size": 46.6, "mean_absolute_difference_in_changes_between_members_as_percent_of_their_mean_size": 35.7}}}]}